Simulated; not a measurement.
{"formula": "EuCoN3", "space_group": "C2/m", "property": "relaxed structure and formation energy", "method": {"name": "r²SCAN", "program": "dft", "known_error": "On magnetic metals in our tests, it missed measured formation enthalpies by 0.08 eV per atom and volumes by 2% on average. Its competing phases and elements may have used any of our builds. Put on one zero, their energies agreed within 0.13 meV per atom in nine of ten, but about one magnetic run in fifty ended in another state."}, "notes": ["A learned potential took the relaxation's first steps, and DFT finished it. No distortion of lower symmetry was looked for, except any that an order of spins or orbitals brings, so the crystal may be unstable against one.", "The hull is built from a list of measured and predicted phases of these elements, in the same method. Most of those were relaxed by a learned potential and then loosely by DFT, which in a few left the potential's cell as it was.", "In our tests the cohesive energies of 22 transition metals missed by 0.4 eV per atom on average, and a compound carries its elements' errors in proportion.", "A label such as N1 counts that element's sites, in the structure's order.", "Our list of phases has no other structure of this formula, so none was compared.", "r²SCAN can make the volume of a compound of divalent Eu 5% too small.", "r²SCAN can give a metal moments that are too large, or that the real one lacks, and can choose the wrong order.", "r²SCAN puts the magnetic metals Cr, Fe and Co too low in energy beside many of their compounds, so this crystal's energy above the hull may be too high."], "caution": "Some of these results are doubtful; see the notes after them.", "values": {"formation_energy_eV_per_atom": -0.459, "energy_above_hull_meV_per_atom": 30, "cohesive_energy_eV_per_atom": 4.71, "band_gap_eV": 0.0, "states_at_fermi_level_per_eV_per_atom": 0.22, "unenhanced_sommerfeld_coefficient_mJ_per_K2_per_mol_of_atoms": 0.53, "density_g_per_cm3": 5.54, "volume_Å3_per_atom": 15.17, "magnetic_order": "antiferromagnetic", "kind_of_order_is_decided_in_this_method": true, "net_moment_μB_per_formula_unit": 0.0, "dimensions_of_bonding": 3, "is_polar": false, "nearest_neighbours_Å": {"N–N": 1.17, "Co–N": 1.68, "Eu–N": 2.43}, "neighbours": {"Eu": "6 N (5 at 2.43 to 2.67 and 1 at 3.07 Å), 3 Co (1 at 3.06 and 2 at 3.11 Å) and 2 Eu at 3.66 Å [distorted EuN₆ trigonal prism; 5 more N at 3.52 to 3.61 Å]", "Co": "3 N (1 at 1.68, 1 at 1.82 and 1 at 1.84 Å), 1 Co at 2.21 Å and 3 Eu (1 at 3.06 and 2 at 3.11 Å) [CoN₃ trigonal plane]", "N1": "1 N at 1.17 Å and 2 Eu at 2.67 Å", "N2": "2 Co at 1.82 and 1.84 Å (74° apart) and 3 Eu (1 at 2.43 and 2 at 2.45 Å)", "N3": "1 N at 1.17 Å, 1 Co at 1.68 Å (N–N–Co 178°) and 1 Eu at 3.07 Å"}, "lowest_mixture_of_other_formulas": [{"formula": "Eu2CoN2", "space_group": "I4/mmm", "share_of_atoms": 0.5, "formation_energy_eV_per_atom": -0.966, "structure_is_by_analogy": true}, {"formula": "N2", "space_group": "Pa-3", "share_of_atoms": 0.4, "formation_energy_eV_per_atom": -0.016, "structure_is_from": "the Materials Project"}, {"formula": "Co", "share_of_atoms": 0.1}], "energy_above_that_mixture_meV_per_atom": 30}, "structure": {"cell": {"a": 10.872, "b": 3.873, "c": 7.465, "beta": 105.24}, "sites": [["Eu", "4i", 0.1688, 0, 0.2953], ["Co", "4i", 0.4576, 0, 0.3484], ["N", "4i", 0.3525, 0, 0.9564], ["N", "4i", 0.3724, 0, 0.5277], ["N", "4i", 0.3929, 0, 0.1172]], "relaxed_in": "r²SCAN", "before_relaxation": {"source": "a calculated one from the Alexandria database", "space_group": "C2/m", "cell": {"a": 10.94, "b": 3.929, "c": 7.504, "beta": 104.97}, "sites": [["Eu", "4i", 0.169, 0, 0.2956], ["Co", "4i", 0.4588, 0, 0.3484], ["N", "4i", 0.3526, 0, 0.9554], ["N", "4i", 0.3727, 0, 0.5265], ["N", "4i", 0.393, 0, 0.1169]]}}, "notes_on_the_results": {"notes": ["The states at the Fermi level are averaged over about 0.1 eV. Its bands overlap so little that this average may be what gives it most of them, so they and the Sommerfeld coefficient are only rough.", "Through its 6 N, Eu shares edges with 4 Eu and 1 Co, and corners with 5 Co. Through its 3 N, Co shares edges with 1 Eu and 1 Co, and corners with 5 Eu.", "The formation energy is relative to distorted bcc Eu (antiferromagnetic in r²SCAN), ferromagnetic fcc Co (lower in r²SCAN than its usual form) and N₂ molecules.", "The relaxed crystal is itself among the listed phases, one built by analogy with a form of LaCoN₃.", "It has no gap, as the valence and conduction bands overlap, by at least 0.07 eV. r²SCAN puts europium's filled 4f states too high, which often closes a gap. In that functional the crystal's electrons nearly fill whole bands, so the real one may well be a semiconductor."]}, "run_times": {"relaxation_and_ground_state": ["The learned potential PET-OMat, first guess at the structure, which DFT may not use (10 atoms): 9 s on 4 vCPUs (AMD EPYC).", "r²SCAN single point (10 atoms, 60 k-points, spin-polarised): 13 s on 4 vCPUs (Intel Xeon).", "r²SCAN single point, 39 runs (spin-polarised): from 7 s (10 atoms, 240 k-points, light settings) to 63 s (20 atoms, 384 k-points) on 16 vCPUs (Intel Xeon), summing to 13 min.", "r²SCAN relaxation, 5 runs (spin-polarised): from 24 s (10 atoms, 288 k-points, 6 steps) to 48 s (20 atoms, 160 k-points, 2 steps) on 16 vCPUs (Intel Xeon), summing to 3.0 min.", "r²SCAN single point with band energies, 3 runs (20 atoms, 384 k-points, spin-polarised): from 41 s (bands at 11 k-points) to 81 s (bands at 234 k-points) on 16 vCPUs (Intel Xeon), summing to 2.9 min.", "Together these used 5.0 vCPU-hours."]}}